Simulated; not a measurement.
{"formula": "Sr2LaPtO6", "space_group": "P2_1/c", "property": "Bader charges", "method": {"name": "r²SCAN, with Bader's analysis of the density", "program": "our DFT code", "known_error": "In our tests on over 100 crystals, our DFT code's and VASP's mean charges of an element differed by 0.01 e in the median, and by about 0.3 e at most, in perchlorates, where our DFT code's match a calculation with all the electrons."}, "notes": ["A Bader charge is not an oxidation state: in a salt it's usually smaller, and in an alloy it also counts how the atoms share the space.", "Our own script averages the atoms' charges, and gives any maximum of the density on a bond between two like atoms of a non-metal or metalloid to those atoms.", "Electrons between the atoms, as in an electride, count as an atom's unless the density has a maximum there.", "The values leave out spin–orbit coupling.", "The remaining notes are on the crystal's structure and ground state.", "Without a U, r²SCAN can turn an insulating oxide or halide with moments into a metal.", "The magnetic orders were compared without spin–orbit coupling, which is strong on Pt, and can change which is lowest.", "r²SCAN can give a metal moments that are too large, or that the real one lacks, and can choose the wrong order."], "values": {"mean_charges_e": {"Sr": 1.62, "La": 2.07, "Pt": 1.82, "O": -1.19}, "mean_basin_volumes_Å3": {"Sr": 17.0, "La": 17.8, "Pt": 11.8, "O": 14.1}}, "structure": {"cell": {"a": 5.9, "b": 6.006, "c": 10.135, "beta": 124.49}, "sites": [["Sr", "4e", 0.2683, 0.0459, 0.7514], ["La", "2a", 0, 0, 0], ["Pt", "2d", 0.5, 0, 0.5], ["O", "4e", 0.1827, 0.0294, 0.2752], ["O", "4e", 0.2816, 0.6951, 0.0496], ["O", "4e", 0.3689, 0.2333, 0.0537]], "relaxed_in": "r²SCAN", "starting_structure": "a calculated one from the Alexandria database"}, "ground_state": {"method": "r²SCAN", "program": "our DFT code", "energy_above_hull_meV_per_atom": 41, "magnetic_order": "ferromagnetic"}, "notes_on_the_results": {"notes": ["The remaining notes are on the crystal's structure and ground state.", "Spin–orbit coupling takes the ground state's density of states at the Fermi level from 0.36 to 0.50 per eV per atom.", "Spin–orbit coupling takes the ground state's largest spin moment from 0.35 to 0.21 μB."]}, "run_times": {"this_property": ["Our DFT code, r²SCAN single point with Bader charges (20 atoms, 384 k-points, spin-polarised): 2.0 min on 16 vCPUs (AMD EPYC)."]}}